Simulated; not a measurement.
{"formula": "La8As3TeSe4", "space_group": "R-3m", "property": "electric field gradients and quadrupole couplings", "method": {"name": "r²SCAN+rVV10", "program": "dft", "known_error": "In our tests on 74 crystals, 83 quadrupole couplings of various elements lay typically 10% from the measured ones, and within 25% four times in five, though small ones can be far off."}, "notes": ["The gradients are for atoms at rest. Vzz is the tensor's principal value of largest size. A coupling is the size of eQVzz/h, for the isotope's tabulated quadrupole moment Q (Stone, IAEA, INDC(NDS)-0833, 2021). A site's number counts its element's sites in the structure's order.", "Spin–orbit coupling is left out, which can move the gradients at and beside Te. In our tests it moved some heavy elements' by next to nothing, and Bi's in Bi₂Se₃ by over half."], "caution": "Some of these results are doubtful; see the notes after them.", "values": {"sites": {"La1": {"Vzz_1e21_V_per_m2": 0.5, "asymmetry": 0.0, "isotope": "139La", "quadrupole_coupling_size_MHz": 2.48, "highest_NQR_line_MHz": 0.532}, "La2": {"Vzz_1e21_V_per_m2": 1.43, "asymmetry": 0.44, "isotope": "139La", "quadrupole_coupling_size_MHz": 7.1, "highest_NQR_line_MHz": 1.49}, "As": {"Vzz_1e21_V_per_m2": -0.9, "asymmetry": 0.34, "Vzz_axis": "at right angles to c", "isotope": "75As", "quadrupole_coupling_size_MHz": 6.8, "highest_NQR_line_MHz": 3.46}, "Te": {"Vzz_1e21_V_per_m2": 1.69, "asymmetry": 0.0}, "Se1": {"Vzz_1e21_V_per_m2": -1.17, "asymmetry": 0.0}, "Se2": {"Vzz_1e21_V_per_m2": -1.28, "asymmetry": 0.05}}}, "structure": {"cell": {"a": 8.749, "c": 21.243}, "sites": [["La", "6c", 0, 0, 0.247], ["La", "18h", 0.1594, 0.8406, 0.0833], ["As", "9d", 0.5, 0, 0.5], ["Te", "3b", 0, 0, 0.5], ["Se", "3a", 0, 0, 0], ["Se", "9e", 0.5, 0, 0]], "relaxed_in": "r²SCAN+rVV10", "starting_structure": "a calculated one from the Alexandria database"}, "ground_state": {"method": "r²SCAN+rVV10", "program": "dft", "energy_above_hull_meV_per_atom": 16, "magnetic_order": "none"}, "notes_on_the_results": {"notes": ["At As, a coarser mesh of k-points changes the gradient by 7%.", "By Löwdin's projections, As's p orbital along the axis of Vzz holds 1.31 electrons, and the two across it 1.31 each on average. These counts move charge from anions to cations, so they compare only between sites with like neighbours, and to about 0.03 electron. In our tests an imbalance of under 0.2 electron followed the gradient poorly.", "At La1, La2, Te, Se1 and Se2, a coarser mesh of k-points may change the gradient by up to a quarter, or by 0.04 × 10²¹ V/m² where it is small."]}, "run_times": {"this_property": ["r²SCAN+rVV10 single point with electric field gradients, 2 runs (16 atoms): 16 s (6×6×6 k-mesh) and 48 s (432 k-points) on 16 vCPUs.", "r²SCAN+rVV10 single point (16 atoms, 8×8×8 k-mesh): 34 s on 16 vCPUs (AMD EPYC).", "Together these used 26 vCPU-minutes."]}}